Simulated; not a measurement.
{"material": "amorphous SiO₂/largely crystalline HfO₂ with an oxide layer of 75% Ta and 25% Be", "family": "dipole layers between amorphous silica and largely crystalline hafnia", "design": {"dopant": "Ta", "codopant": "Be", "share": 25}, "added_cations_1e14_per_cm2": {"Be": 1.81, "Ta": 5.44}, "method": "Learned potentials made this structure. NEP89 quenched the two films, and PET-MAD relaxed them, and then, with every mass set to 25 u, melted the middle of the stack at 5000 K, held it at 3200 K for 4.5 ps, cooled it to 1400 K in 9 ps and then to 100 K, and relaxed it. r²SCAN at 500 eV (PAW, Γ point, dipole correction) then relaxed it for up to 12 steps, towards 0.12 eV/Å. Atoms tagged 0 stayed where the potentials put them, and those tagged 2 moved as one body. The undoped stacks' and crystalline oxides' values were calculated beforehand in the DFT code, with the same PAW files. A threshold shift is the vacuum step of a blank, which is the same stack with a layer of HfO₂, less this stack's.", "check_against_measurements": "This method missed its check: for six elements, differences between mean shifts were 0.32 V off, where 0.25 was allowed and predicting no change gives 0.44. That supports a large change's direction, and not its size. The other quantities are unchecked. No measured shift was compared for Be.", "limits": "There is no silicon channel, gate metal or fixed charge, and the layer was put at the interface by hand. The potentials have no explicit long-range electrostatics. PET-MAD's energies favour large dipoles more than r²SCAN's do, so it probably exaggerates differences between layers. The slab's free faces can set its gap. The melt's height is fixed by an assumed volume for each oxide, which the added thickness mostly repeats.", "note": "This is one small glass. Its step scatters from glass to glass by 0.6 to 1.2 V, depending on the layer, so only the mean of many is a prediction. A state's shares are as the DFT code divides it among the atoms, and another division would give other shares.", "zero_of_the_shifts": "The blank only adds HfO₂ to HfO₂, which should shift nothing, yet its vacuum step lies 0.26 ± 0.05 V from that of the stack with no layer, for an unknown cause. So the zero of these shifts is unsure by about that much, and those from the blank were mostly more negative than the measured ones. This layer's mean shift is negative from the blank and positive from the stack with no layer, so the calculation doesn't show which way it moves a threshold.", "threshold_shift_of_all_cells_V": {"mean": -0.051, "standard_error": 0.069, "cells": 128, "mean_from_the_stack_with_no_layer": 0.214}, "r2SCAN": {"vacuum_step_hafnia_less_silica_eV": -1.063, "slab_gap_eV": 3.291, "highest_filled_state_shares": {"Si": 0.0, "O": 0.95, "Hf": 0.05, "Ta": 0.0, "Be": 0.0}, "lowest_empty_state_shares": {"Si": 0.01, "O": 0.35, "Hf": 0.02, "Ta": 0.62, "Be": 0.01}, "threshold_shift_V": -1.079, "largest_force_left_eV_per_angstrom": 0.074, "dopants": {"Be": {"effective_coordination_number": 2.98, "oxygen_bond_angstrom": 1.568, "share_of_its_oxygens_on_Si": 0.0, "share_of_its_oxygens_on_Hf": 0.5}, "Ta": {"effective_coordination_number": 5.09, "oxygen_bond_angstrom": 1.939, "share_of_its_oxygens_on_Si": 0.33, "share_of_its_oxygens_on_Hf": 0.46}}, "Si_O_Si_bridges": 43, "oxygens_on_one_Si": 10, "O_O_bonds": 0}, "structure_from_the_learned_potentials": {"cell_angstrom": [10.5, 10.5, 29.0], "elements": "Si Si O O O Si O Si Si O O Si O O Si O O O O O O Si O O Si Si Si Si O O O Si O O O O Si O Si O O O O O Si O O O Si O O Si O Si O O Si O O O Si O Si O O O O O Si O Si O Hf O Hf O O O O O O O O O Hf Hf Hf Hf O O O O O O O Hf Hf Hf O O O O O Hf Hf O O O O Hf O Hf O O O Hf O Hf Hf O Hf O O Hf O O O O Hf Hf Hf O Hf O O O O O Hf O Hf O O O Ta Ta O O O O Ta Ta O O Ta Be O O O O O O O Be O O Ta O O", "tags": "1101001110111000010010110100001001100010000000110111110001011111001110111111111111212121212221121122212222212222121221221212122121211121211112221111111111111111111111111", "positions_angstrom": [[9.473, 5.073, 12.92], [5.767, 7.566, 9.41], [6.332, 1.3, 5.09], [3.914, 4.32, 11.328], [5.314, 8.679, 8.297], [4.929, 1.329, 5.943], [4.902, 1.99, 11.409], [7.901, 3.784, 10.472], [1.306, 0.155, 12.146], [9.841, 3.925, 6.817], [6.415, 4.218, 10.925], [8.066, 1.184, 12.027], [1.329, 3.494, 11.293], [1.359, 10.039, 5.336], [8.41, 9.022, 7.284], [3.289, 8.158, 5.516], [5.456, 6.79, 6.313], [8.983, 4.577, 11.45], [3.045, 9.826, 7.529], [9.927, 9.384, 6.855], [4.528, 6.66, 9.906], [8.284, 3.799, 7.278], [2.775, 1.898, 9.816], [1.501, 6.246, 15.687], [10.483, 0.13, 5.981], [9.98, 8.087, 12.4], [7.74, 1.018, 5.864], [6.879, 6.454, 7.007], [4.402, 2.863, 6.023], [0.426, 1.409, 6.851], [0.584, 1.005, 10.915], [3.821, 6.833, 6.296], [3.861, 0.31, 5.253], [7.006, 9.935, 15.125], [6.989, 7.206, 15.517], [8.003, 7.577, 6.679], [0.567, 2.962, 7.243], [3.082, 6.84, 7.774], [1.245, 2.316, 10.178], [7.867, 2.301, 6.85], [8.279, 9.181, 8.876], [9.19, 0.723, 5.11], [6.716, 6.516, 8.627], [3.444, 5.372, 5.669], [4.472, 10.071, 8.302], [1.948, 3.514, 6.668], [6.772, 0.901, 12.966], [4.468, 10.43, 9.853], [2.856, 9.693, 5.899], [2.161, 5.386, 12.836], [7.969, 2.199, 10.784], [3.464, 5.835, 8.98], [6.586, 8.282, 10.617], [6.573, 0.886, 14.571], [8.104, 3.951, 8.87], [0.556, 2.949, 8.861], [3.469, 4.04, 6.619], [0.735, 9.113, 12.229], [7.447, 10.14, 6.646], [9.059, 8.73, 13.592], [5.226, 3.54, 11.805], [2.904, 0.177, 11.836], [2.375, 4.731, 11.371], [5.53, 3.699, 13.372], [3.98, 4.497, 8.124], [5.157, 0.792, 7.477], [2.206, 5.573, 9.982], [8.339, 10.27, 11.31], [3.776, 1.039, 10.774], [7.414, 4.981, 6.582], [8.07, 8.944, 10.442], [9.185, 7.92, 11.009], [5.616, 9.173, 18.44], [1.167, 0.955, 13.526], [7.494, 1.579, 19.798], [5.793, 7.879, 20.191], [9.31, 2.694, 20.266], [0.2, 2.472, 18.195], [6.456, 0.357, 18.728], [2.307, 1.418, 17.221], [5.789, 2.705, 20.21], [6.288, 4.497, 16.253], [2.31, 9.527, 23.902], [9.396, 7.923, 20.243], [2.308, 2.843, 22.376], [2.24, 3.346, 18.201], [5.807, 8.092, 22.382], [9.507, 9.136, 18.513], [4.058, 6.689, 21.896], [6.037, 5.468, 19.55], [9.309, 9.523, 23.907], [7.557, 9.211, 22.089], [2.307, 1.467, 23.849], [7.535, 3.026, 18.352], [9.363, 9.526, 16.535], [4.06, 0.178, 23.474], [5.592, 3.8, 18.56], [9.381, 3.978, 18.514], [2.308, 6.717, 23.852], [0.558, 9.21, 22.086], [0.561, 6.69, 21.895], [2.961, 2.909, 14.322], [0.558, 3.96, 22.084], [5.808, 2.844, 22.376], [7.559, 0.176, 23.475], [2.306, 4.276, 23.903], [7.556, 6.691, 21.896], [4.603, 9.711, 16.805], [4.057, 1.44, 21.892], [7.558, 5.427, 23.475], [0.56, 1.439, 21.891], [9.308, 2.843, 22.376], [2.143, 8.23, 16.849], [5.809, 4.272, 23.906], [7.588, 8.282, 18.328], [4.058, 5.427, 23.477], [7.559, 1.439, 21.892], [4.885, 3.356, 15.22], [0.559, 5.426, 23.474], [9.308, 6.714, 23.849], [0.404, 1.314, 19.786], [4.058, 3.961, 22.088], [0.904, 10.076, 18.817], [9.308, 8.093, 22.38], [8.114, 5.701, 17.832], [4.061, 9.213, 22.085], [9.308, 1.463, 23.845], [9.467, 6.937, 15.73], [2.309, 8.093, 22.379], [2.674, 9.976, 17.712], [0.559, 0.178, 23.472], [3.811, 9.512, 19.217], [4.144, 6.536, 19.746], [3.634, 4.702, 19.117], [5.808, 9.521, 23.91], [9.208, 4.034, 16.313], [9.309, 4.274, 23.903], [2.311, 7.281, 20.122], [7.636, 6.708, 19.686], [9.072, 0.228, 19.656], [0.479, 6.481, 19.765], [5.809, 1.461, 23.844], [7.559, 3.961, 22.086], [5.805, 6.712, 23.851], [8.352, 8.57, 15.313], [1.835, 1.549, 15.249], [10.395, 1.589, 15.579], [4.497, 7.07, 17.717], [3.728, 5.241, 15.282], [10.183, 6.529, 12.853], [9.231, 2.764, 14.808], [7.857, 5.554, 15.973], [0.068, 4.11, 13.794], [1.506, 3.55, 16.112], [3.44, 7.07, 16.127], [0.345, 7.026, 16.526], [4.096, 8.17, 14.85], [9.101, 1.877, 13.081], [8.276, 4.852, 14.037], [2.688, 10.389, 15.345], [9.22, 5.37, 20.02], [0.06, 7.407, 18.022], [0.874, 4.887, 18.6], [4.074, 9.683, 15.368], [4.212, 3.142, 17.22], [5.093, 1.315, 15.003], [1.918, 4.696, 14.631], [7.522, 2.067, 15.227], [2.101, 2.468, 20.027]]}, "structure_after_r2SCAN": {"cell_angstrom": [10.5, 10.5, 29.0], "elements": "Si Si O O O Si O Si Si O O Si O O Si O O O O O O Si O O Si Si Si Si O O O Si O O O O Si O Si O O O O O Si O O O Si O O Si O Si O O Si O O O Si O Si O O O O O Si O Si O Hf O Hf O O O O O O O O O Hf Hf Hf Hf O O O O O O O Hf Hf Hf O O O O O Hf Hf O O O O Hf O Hf O O O Hf O Hf Hf O Hf O O Hf O O O O Hf Hf Hf O Hf O O O O O Hf O Hf O O O Ta Ta O O O O Ta Ta O O Ta Be O O O O O O O Be O O Ta O O", "tags": "1101001110111000010010110100001001100010000000110111110001011111001110111111111111212121212221121122212222212222121221221212122121211121211112221111111111111111111111111", "positions_angstrom": [[9.31, 5.003, 12.888], [5.739, 7.55, 9.402], [6.332, 1.3, 5.09], [3.845, 4.347, 11.283], [5.314, 8.679, 8.297], [4.929, 1.329, 5.943], [4.763, 1.979, 11.419], [7.817, 3.717, 10.437], [1.199, 0.074, 12.066], [9.841, 3.925, 6.817], [6.333, 4.147, 10.891], [7.945, 1.131, 11.942], [1.316, 3.404, 11.274], [1.359, 10.039, 5.336], [8.41, 9.022, 7.284], [3.289, 8.158, 5.516], [5.456, 6.79, 6.313], [8.895, 4.498, 11.409], [3.045, 9.826, 7.529], [9.927, 9.384, 6.855], [4.501, 6.646, 9.9], [8.284, 3.799, 7.278], [2.722, 1.804, 9.758], [1.243, 6.158, 15.609], [10.483, 0.13, 5.981], [9.887, 8.009, 12.372], [7.74, 1.018, 5.864], [6.879, 6.454, 7.007], [4.402, 2.863, 6.023], [0.426, 1.409, 6.851], [0.512, 0.921, 10.818], [3.821, 6.833, 6.296], [3.861, 0.31, 5.253], [6.704, 9.782, 14.908], [6.718, 7.075, 15.376], [8.003, 7.577, 6.679], [0.567, 2.962, 7.243], [3.082, 6.84, 7.774], [1.209, 2.244, 10.144], [7.867, 2.301, 6.85], [8.279, 9.181, 8.876], [9.19, 0.723, 5.11], [6.716, 6.516, 8.627], [3.444, 5.372, 5.669], [4.472, 10.071, 8.302], [1.948, 3.514, 6.668], [6.619, 0.852, 12.83], [4.466, 10.407, 9.859], [2.856, 9.693, 5.899], [2.01, 5.343, 12.779], [7.857, 2.119, 10.677], [3.435, 5.823, 8.979], [6.548, 8.263, 10.615], [6.364, 0.784, 14.425], [8.104, 3.951, 8.87], [0.556, 2.949, 8.861], [3.469, 4.04, 6.619], [0.651, 9.026, 12.196], [7.447, 10.14, 6.646], [8.933, 8.658, 13.53], [5.122, 3.525, 11.776], [2.807, 0.105, 11.797], [2.291, 4.695, 11.323], [5.392, 3.685, 13.346], [3.98, 4.497, 8.124], [5.157, 0.792, 7.477], [2.141, 5.556, 9.941], [8.319, 10.21, 11.301], [3.702, 0.982, 10.763], [7.414, 4.981, 6.582], [8.035, 8.897, 10.424], [9.13, 7.842, 10.961], [5.311, 9.031, 18.342], [0.986, 0.916, 13.41], [7.176, 1.432, 19.684], [5.463, 7.727, 20.084], [8.985, 2.547, 20.15], [-0.11, 2.342, 18.086], [6.164, 0.213, 18.603], [2.038, 1.318, 17.128], [5.457, 2.536, 20.092], [6.037, 4.364, 16.172], [1.964, 9.347, 23.786], [9.063, 7.777, 20.123], [1.962, 2.663, 22.26], [1.926, 3.226, 18.104], [5.461, 7.912, 22.266], [9.182, 9.005, 18.41], [3.712, 6.508, 21.78], [5.706, 5.315, 19.463], [8.963, 9.343, 23.791], [7.212, 9.03, 21.973], [1.961, 1.287, 23.733], [7.219, 2.889, 18.249], [8.996, 9.427, 16.443], [3.714, -0.002, 23.358], [5.286, 3.655, 18.467], [9.061, 3.843, 18.426], [1.962, 6.537, 23.736], [0.212, 9.03, 21.97], [0.215, 6.509, 21.779], [2.744, 2.845, 14.24], [0.212, 3.78, 21.968], [5.462, 2.664, 22.26], [7.213, -0.004, 23.359], [1.96, 4.095, 23.787], [7.211, 6.51, 21.78], [4.34, 9.592, 16.697], [3.711, 1.259, 21.776], [7.213, 5.247, 23.359], [0.215, 1.258, 21.775], [8.962, 2.663, 22.26], [1.875, 8.143, 16.76], [5.464, 4.092, 23.789], [7.265, 8.137, 18.228], [3.712, 5.247, 23.361], [7.214, 1.259, 21.776], [4.641, 3.265, 15.138], [0.213, 5.246, 23.358], [8.963, 6.534, 23.733], [0.078, 1.174, 19.668], [3.713, 3.781, 21.972], [0.584, 9.96, 18.669], [8.962, 7.913, 22.264], [7.81, 5.584, 17.736], [3.716, 9.033, 21.969], [8.962, 1.283, 23.729], [9.186, 6.815, 15.644], [1.964, 7.913, 22.263], [2.387, 9.876, 17.619], [0.213, -0.002, 23.356], [3.509, 9.404, 19.117], [3.817, 6.393, 19.645], [3.308, 4.577, 18.986], [5.462, 9.341, 23.794], [8.936, 3.926, 16.229], [8.963, 4.093, 23.787], [1.978, 7.143, 20.016], [7.301, 6.559, 19.577], [8.755, 0.085, 19.553], [0.148, 6.345, 19.653], [5.464, 1.281, 23.728], [7.213, 3.781, 21.97], [5.46, 6.532, 23.735], [8.072, 8.455, 15.181], [1.622, 1.466, 15.151], [10.191, 1.437, 15.492], [4.226, 6.971, 17.636], [3.484, 5.166, 15.226], [10.049, 6.449, 12.838], [9.04, 2.644, 14.756], [7.585, 5.443, 15.869], [-0.119, 4.025, 13.744], [1.251, 3.453, 16.011], [3.179, 6.996, 16.04], [0.052, 6.892, 16.436], [3.82, 8.064, 14.73], [8.947, 1.852, 12.995], [8.074, 4.777, 13.949], [2.45, 10.299, 15.235], [8.892, 5.226, 19.926], [-0.235, 7.295, 17.915], [0.549, 4.76, 18.492], [3.808, 9.551, 15.267], [3.933, 3.009, 17.103], [4.895, 1.252, 14.85], [1.697, 4.624, 14.552], [7.368, 1.876, 15.153], [1.777, 2.323, 19.918]]}, "run_times": ["melt and quench of 2 cells with the learned potential PET-MAD, 64 runs (169 atoms): 2,091 to 5,476 s each on 4 vCPUs (AMD EPYC, Intel Xeon).", "r²SCAN relaxation, 128 runs (169 atoms): 141 to 1,250 s each on 16 vCPUs (AMD EPYC, Intel Xeon).", "HSE06 single point, 4 runs (169 atoms): 439 to 1,078 s each on 16 vCPUs (AMD EPYC, Intel Xeon)."]}